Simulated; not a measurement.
{"formula": "Ca3Pd2Ag", "space_group": "P4/mmm", "property": "surface energy and work function", "of": {"face": "(1 0 0)", "termination": "half a plane of Ca, with Pd2Ag at 1.78 Å beneath it as cut"}, "method": {"name": "r²SCAN on a slab", "program": "dft"}, "notes": ["The cut leaves half of one plane on each side, and a face that ends in a whole plane can have very different values.", "The cut breaks 20.9 Ca–Ca (3.42 to 3.56 Å), 20.9 Ca–Pd (3.03 to 3.05 Å), 10.5 Ca–Ag (3.18 Å), 5.2 Pd–Pd (3.56 Å) and 2.6 Ag–Ag (3.56 Å) bonds per nm², for the two new faces together.", "The slab is bare and stoichiometric. A learned potential (PET-OMat) chose its cut and starting positions, from which r²SCAN relaxed it, with its middle held."], "caution": "Some of these results are doubtful; see the notes after them.", "values": {"surface_energy_J_per_m2": null, "work_function_eV": null}, "structure": {"cell": {"a": 3.56, "c": 10.734}, "sites": [["Ca", "1a", 0, 0, 0], ["Ca", "2g", 0, 0, 0.3183], ["Pd", "2h", 0.5, 0.5, 0.1606], ["Ag", "1d", 0.5, 0.5, 0.5]], "relaxed_in": "r²SCAN", "starting_structure": "a calculated one from the Alexandria database", "slab": {"atoms": 48, "thickness_A": 14.2, "surface_cell": {"a": 7.12, "b": 10.73, "gamma": 90.0}}}, "ground_state": {"method": "r²SCAN", "program": "dft", "energy_above_hull_meV_per_atom": 20, "magnetic_order": "none"}, "notes_on_the_results": {"notes": ["More than 3.5 Å below the face, neighbouring atoms move 0.5 Å against each other as the slab relaxes, so it may no longer be a piece of this crystal. So its figures are unreliable, and none is given as a value."], "on_the_method": {"known_error": "None applies, since it gives no value."}}, "run_times": {"this_property": ["The learned potential PET-OMat, first guess at the structure, which DFT may not use (6 atoms): 10 s on 4 vCPUs (AMD EPYC).", "The learned potential PET-OMat, screening and relaxations of candidate slabs, 3 runs (at most 112 atoms): from 15 s (1 face) to 7.0 min (14 faces) on 16 vCPUs (AMD EPYC), summing to 8.2 min.", "r²SCAN relaxation in a fixed cell, 3 runs (cell with vacuum): from 13 s (12 atoms, 66 k-points, 5 steps) to 1.8 min (48 atoms, 24 k-points, 4 steps) on 16 vCPUs, summing to 3.0 min.", "r²SCAN relaxation in a fixed cell (6 atoms, 121 k-points, cell with vacuum, 5 steps): 33 s on 4 vCPUs (Intel Xeon).", "r²SCAN single point, 5 runs: from 9 s (12 atoms, 128 k-points, cell with vacuum) to 1.8 min (30 atoms, 64 k-points, cell with vacuum) on 16 vCPUs, summing to 4.3 min.", "r²SCAN single point, 3 runs (6 atoms): from 38 s (256 k-points, cell with vacuum) to 97 s (1,664 k-points) on 4 vCPUs (Intel Xeon), summing to 2.9 min.", "Together these used 4.4 vCPU-hours.", "These runs were for 4 cuts of its faces together."]}}